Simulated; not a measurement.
{"formula": "Ni4CuGa3", "space_group": "P4/mmm", "property": "Bader charges", "method": {"name": "r²SCAN, with Bader's analysis of the density", "program": "our DFT code", "known_error": "In our tests on over 100 crystals, our DFT code's and VASP's mean charges of an element differed by 0.01 e in the median, and by about 0.3 e at most, in perchlorates, where our DFT code's match a calculation with all the electrons."}, "notes": ["A Bader charge is not an oxidation state: in a salt it's usually smaller, and in an alloy it also counts how the atoms share the space.", "Our own script averages the atoms' charges, and gives any maximum of the density on a bond between two like atoms of a non-metal or metalloid to those atoms.", "Electrons between the atoms, as in an electride, count as an atom's unless the density has a maximum there."], "caution": "The crystal's structure or ground state is in some doubt; see the notes after the results.", "structure": {"cell": {"a": 3.794, "c": 6.471}, "sites": [["Ni", "4i", 0, 0.5, 0.2524], ["Cu", "1a", 0, 0, 0], ["Ga", "1b", 0, 0, 0.5], ["Ga", "1c", 0.5, 0.5, 0], ["Ga", "1d", 0.5, 0.5, 0.5]], "relaxed_in": "r²SCAN", "starting_structure": "a calculated one from the Alexandria database"}, "values": {"mean_charges_e": {"Ni": -0.26, "Cu": 0.0, "Ga": 0.34}, "mean_basin_volumes_Å3": {"Ni": 11.8, "Cu": 11.2, "Ga": 11.6}}, "ground_state": {"method": "r²SCAN", "program": "our DFT code", "energy_above_hull_meV_per_atom": 28, "magnetic_order": "none"}, "notes_on_the_results": {"notes": ["The remaining notes are on the crystal's structure and ground state.", "The crystal's relaxation moved far from the starting structure.", "The crystal's relaxation began in space group Pmma with 16 atoms in the primitive cell, and ended within 0.03 Å of the higher symmetry of space group P4/mmm."]}, "run_times": {"this_property": ["Our DFT code, r²SCAN single point with Bader charges (16 atoms, 480 k-points): 30 s on 16 vCPUs (Intel Xeon)."]}}